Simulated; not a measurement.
{"property": "core-level binding energies and their shifts (XPS)", "surface": "hydroxylated anatase TiO₂(001), with 4.7 terminal OH per nm²", "species": "HF (hydrogen fluoride), after a reaction on the surface. It is split into F (bonded to the surface's Ti) and H (bonded to the surface's O). Within the adsorbate 1 F–H bond opened.", "structure_from": "r²SCAN+rVV10 in our DFT code relaxed it, after a search with a learned potential. That search was for the whole adsorbate and met this product on the way, so other products may lie lower, and the barrier to it wasn't calculated. In that functional it lies at -1.16 eV from the clean slab and the free adsorbate.", "series": ["Core levels of the products of the adsorption of the hydrides of C, N, O and F on hydroxylated anatase TiO₂(001), with 4.7 terminal OH per nm², changing the element", "Core levels of the products of the adsorption of the hydrogen halides on hydroxylated anatase TiO₂(001), with 4.7 terminal OH per nm², changing the halogen", "Core levels of the products of the adsorption of fluorinating gases on hydroxylated anatase TiO₂(001), with 4.7 terminal OH per nm², changing the gas", "Core levels of the products of the adsorption of HF on hydroxylated crystalline oxides, changing the oxide", "Core levels of the products of the adsorption of HF on anatase TiO₂(001), changing how the surface is ended"], "slab": "The slab was cut from the bulk crystal, with 4 trilayers, of which the lowest 2 are held. Split water has opened every third row of its Ti–O–Ti bridges, at places that were sought with the learned potential PET-MAD and ranked in r²SCAN+rVV10. Its back has the same ending, which is held too. Here its cell has 13 H, 78 O, 36 Ti and F in all, on 1.28 nm², which makes 0.78 of the added species per nm². The spacing of the opened rows is this cell's, and the slab leaves out the real clean face's reconstruction. One OH in six gives no hydrogen bond.", "definition": "A binding energy is the energy that takes one electron out of that atom's core shell, with the other electrons relaxed and the nuclei held, as in the main line of an X-ray photoelectron spectrum (XPS). It counts from the clean face's vacuum level, with the substrate's own lines held where they are on the clean face, as spectra are aligned in practice. A measured spectrum counts from the sample's Fermi level, and so lies several eV lower, so it's the distances between the lines here, the substrate's included, that compare with one. A shift is this line less the other, so that a positive one is a higher binding energy. Its initial-state part is the change in the depth of the shell's Kohn–Sham level without a hole, and its final-state part is the rest, which is negative where the hole is better screened. Satellites, multiplets and vibrations are left out.", "method": "Plane-wave PAW DFT in VASP 6.6.1, in r²SCAN, HSE06 and PBEsol, all on that one structure, with a cutoff of 450 eV, real-space projectors, Gaussian smearing of 0.05 eV, a shifted 2×2 mesh, and the Coulomb kernel cut off across the vacuum. The PAW files are H, O, Ti_sv and F. Each energy is the difference of two self-consistent total energies, with and without the hole (ΔSCF). The hole is spherical and has no spin, and the rest of the core is frozen. The runs have no spin. The electron leaves the slab. Our own classical correction turns the thin slab, with a hole in every cell, into a thick solid with one hole. It treats the hole as a charge in a layered dielectric (after Komsa and Pasquarello, Phys. Rev. Lett. 110, 095505, 2013), whose permittivity is the slab's own answer to a field in r²SCAN. With a hole the bands' fillings are held, with few or no empty bands, so VASP's warnings of too few bands and of their order are expected. The energy is minimised until a step gains under 3 meV, or for at most 16 steps (twice, if those still gain over 30), in PBEsol from the ground state's orbitals, and then in each other functional from the last one's. That aims at the state which grows out of the ground state, though where the hole pulls an empty level down, electrons can drift into it. HSE06 took one point of that mesh, plus r²SCAN's change from there to the whole mesh. Charges are Bader's, from critic2, and count the hole's own. They're only a rough guide to a shift, since a hole makes its atom's basin swell, and the border between two atoms of one element moves easily. So a species' gain of Bader electrons overstates what the hole draws from the slab, most of all where its atom is bonded to the surface. A bond here is a distance within about 0.4 Å of the sum of two covalent radii.", "scale": "The calculation gives only differences, so each functional is made to match one measured line of each element, which no shift depends on: F 1s at 694.31 eV in HF gas (as given by Beach, 1985); Ti 2p3/2 at 453.8 eV from the Fermi level in titanium (as given by the X-Ray Data Booklet), with HSE06 made to match r²SCAN on TiCl4 gas instead; O 1s at 539.9 eV in H2O gas (as given by Ozaki et al., 2016). ", "known_errors": "Our lab check was on OH, water and small molecules on oxides, half of them on TiO₂. r²SCAN missed 14 measured shifts between two lines of one element in one sample by 0.30 eV on average, or 11% of their mean size (HSE06 by 0.31 eV and PBEsol by 0.29 eV), and by 1.1 at most, and had the right sign in 14 of the 14 of 0.2 eV or more. It missed 4 distances between lines of unlike elements by 0.34 eV on average, or 0.16% (HSE06 by 0.26 eV and PBEsol by 0.53 eV), and by 0.5 at most. That met our own marks. It had no case like this one, with such a species on this sort of substrate, so these values' errors may be larger. A transition metal's own line in a compound is less sure: r²SCAN missed 6 measured shifts of Ti, Cr, Fe and Co between gases by 0.45 eV on average, or 18% (HSE06 by 0.30 eV). The scale of Ti is set in a metallic crystal, and carries over to other materials less well. On such scales r²SCAN's binding energies of gases were off from measurements by -0.1 to +0.1 eV for Sn, -1.2 to -0.3 eV for Ti, -1.1 to -0.3 eV for Cr, +0.3 to +0.4 eV for Fe and +0.2 to +0.9 eV for Co (at most 0.3%), and no other element was tested. A distance between such a line and another element's has that error too, and shifts between like compounds should be surer. On the molecules by which we chose the PAW files, r²SCAN's shifts differed on average from those of all-electron PySCF, whose whole core relaxes, by 0.03 eV for F (3%; 8 molecules; 0.01 eV in the final-state part alone), 0.09 eV for Ti (3%; 3 molecules; 0.10 eV in the final-state part alone) and 0.03 eV for O (2%; 8 molecules; 0.05 eV in the final-state part alone). In tests on a few insulators and semiconductors, a line moved by 0.03 eV on average and 0.16 at most with the holes twice as far apart, at the same coverage (21 holes, in PBEsol); by 0.03 eV on average and 0.10 at most with a thicker slab (9 holes, in PBEsol); by 0.01 eV on average and 0.08 at most with a finer k-mesh (15 holes, in PBEsol); by 0.03 eV on average and 0.13 at most with a cutoff of 600 eV and exact projectors (9 holes, in r²SCAN). Between our thin slabs of one compound, the distance of the substrate's own lines from each other varies by up to about 0.4 eV (0.7 in SrTiO₃). No shift of a surface species from a free molecule was checked against measurements, and such a one also has the error of the face's vacuum level. The lines are for this coverage, and include the field of the species in the other cells. In three PBEsol tests outside metals, a quarter of the coverage moved a line by 0.14 to 0.37 eV, or 14 to 27% of the species' change to the vacuum level. A line also depends on its structure: bonds 0.02 Å shorter moved one molecule's Hf 4f by 0.22 eV.", "substrate": {"about": "Its own lines are of a hole on one atom near the clean slab's middle, which is only 5 Å under its outermost atoms, moved by their initial-state shifts to the mean of that element's atoms there.", "binding_energy_eV": {"Ti 2p3/2": {"r²SCAN": 463.5, "HSE06": 463.84, "PBEsol": 463.03}, "O 1s": {"r²SCAN": 535.65, "HSE06": 535.76, "PBEsol": 535.69}}, "standard_deviation_of_those_atoms'_levels_in_r²SCAN_eV": {"Ti": 0.06, "O": 0.12}, "electronic_permittivity_in_the_slab's_middle_in_r²SCAN": 5.6, "change_of_the_vacuum_level_from_the_clean_face's_in_r²SCAN_eV": -0.48}, "lines": [{"line": "F 1s", "atom": "F1", "which_is": "F, bonded to 2 Ti of the surface", "atoms_like_it_with_itself": 1, "bond_lengths_ang": {"surface Ti": [2.0, 2.26]}, "height_over_the_clean_face's_outermost_heavy_atom_ang": -1.7, "binding_energy_eV": {"r²SCAN": 689.22, "HSE06": 689.23, "PBEsol": 689.12}, "shifts": [{"from": "free HF's F bonded to H", "eV": {"r²SCAN": -5.09, "HSE06": -5.08, "PBEsol": -5.19}, "initial-state_part_in_r²SCAN_eV": -0.94, "final-state_part_in_r²SCAN_eV": -4.15}], "in_r²SCAN": {"bader_charge_without_and_with_the_hole_e": [-0.76, -0.03], "species'_gain_of_bader_electrons_with_the_hole": 0.27, "correction_for_the_hole's_images_already_included_eV": 2.27}}, {"line": "Ti 2p3/2", "atom": "Ti2", "which_is": "surface Ti bonded to 5 O, and to F of the species", "atoms_like_it_with_itself": 1, "bond_lengths_ang": {"O": [1.81, 1.86, 1.96, 1.98, 2.1], "species F": [2.26]}, "height_over_the_clean_face's_outermost_heavy_atom_ang": -1.5, "binding_energy_eV": {"r²SCAN": 463.48, "HSE06": 463.74, "PBEsol": 463.03}, "shifts": [{"from": "the substrate's own line", "eV": {"r²SCAN": -0.02, "HSE06": -0.1, "PBEsol": 0.0}, "initial-state_part_in_r²SCAN_eV": -0.31, "final-state_part_in_r²SCAN_eV": 0.29}], "in_r²SCAN": {"bader_charge_without_and_with_the_hole_e": [2.33, 2.14], "correction_for_the_hole's_images_already_included_eV": 2.28}}, {"line": "Ti 2p3/2", "atom": "Ti3", "which_is": "surface Ti bonded to 5 O, and to F of the species", "atoms_like_it_with_itself": 1, "bond_lengths_ang": {"O": [1.84, 1.92, 1.95, 1.97, 2.13], "species F": [2.0]}, "height_over_the_clean_face's_outermost_heavy_atom_ang": -1.6, "binding_energy_eV": {"r²SCAN": 463.77, "HSE06": 464.1, "PBEsol": 463.28}, "shifts": [{"from": "the substrate's own line", "eV": {"r²SCAN": 0.27, "HSE06": 0.26, "PBEsol": 0.25}, "initial-state_part_in_r²SCAN_eV": 0.11, "final-state_part_in_r²SCAN_eV": 0.16}], "in_r²SCAN": {"bader_charge_without_and_with_the_hole_e": [2.36, 2.15], "correction_for_the_hole's_images_already_included_eV": 2.23}}, {"line": "O 1s", "atom": "O4", "which_is": "surface O bonded to 2 H and Ti", "atoms_like_it_with_itself": 1, "bond_lengths_ang": {"H": [0.98, 0.99], "Ti": [2.13]}, "hydrogen_bonds": ["donated to O, 2.07 Å from the H", "donated to O, 1.84 Å from the H"], "height_over_the_clean_face's_outermost_heavy_atom_ang": 0.3, "binding_energy_eV": {"r²SCAN": 539.02, "HSE06": 539.12, "PBEsol": 538.85}, "shifts": [{"from": "the substrate's own line", "eV": {"r²SCAN": 3.37, "HSE06": 3.37, "PBEsol": 3.16}, "initial-state_part_in_r²SCAN_eV": 1.04, "final-state_part_in_r²SCAN_eV": 2.33}], "in_r²SCAN": {"bader_charge_without_and_with_the_hole_e": [-1.34, null], "correction_for_the_hole's_images_already_included_eV": 2.51}}], "agreement_of_the_functionals": {"shifts_whose_sign_they_agree_on": 3, "shifts_whose_sign_they_disagree_on": 0, "other_shifts_within_0.1_eV_of_zero_in_one_or_more": 1, "their_mean_span": "0.11 eV, or 5% of the shifts' mean size"}, "clean_face's_top_atoms'_binding_energies_in_r²SCAN_eV": ["O bonded to H and Ti, 0.1 Å deep: 536.17", "O bonded to H and Ti, 0.1 Å deep: 536.97", "Ti bonded to 5 O, 1.7 Å deep: 463.21", "O bonded to 2 Ti, 0.9 Å deep: 535.73", "O bonded to 3 Ti, 1.9 Å deep: 535.79", "O bonded to 3 Ti, 3.5 Å deep: 535.63"], "structure": {"about": "In Å, with z along the outward normal. The atoms with lines are numbered, and the rest of the species and the slab's nearest atoms follow.", "cell_ang": [[11.325, 0.0, 0.0], [0.0, 11.325, 0.0], [0.0, 0.0, 23.0]], "atoms": ["F1 0.00 0.00 0.00", "Ti2 -0.10 2.24 0.29", "Ti3 -0.10 -1.99 0.13", "O4 -0.68 -1.28 2.06", "H -1.64 -1.38 2.16", "H -0.51 -0.30 2.08", "O -0.10 4.01 0.65", "O -0.13 -3.76 0.63", "O -0.21 1.51 2.00", "O 1.78 -1.98 -0.23", "O -0.11 -1.97 -1.81", "O -1.99 2.09 -0.22", "O -2.03 -1.92 -0.27", "O 1.81 2.09 -0.18", "O -0.09 2.02 -1.80", "H -0.30 2.13 2.74", "Ti 1.81 -1.84 -2.20", "O -3.68 -1.27 1.77", "Ti -2.00 -1.82 -2.22", "Ti -1.96 1.92 -2.17", "Ti 1.76 1.90 -2.18", "O 1.77 0.04 -2.63", "O -1.97 0.04 -2.62", "Ti -0.10 -5.52 0.03"]}, "run_times": ["the ground state of a slab in VASP, in PBEsol and then r²SCAN, with its answer to a field (128 atoms): 1,821 s on 16 vCPUs (AMD EPYC).", "the ground state of a slab in VASP, in PBEsol and then r²SCAN and then HSE06 (128 atoms): 4,700 s on 16 vCPUs (AMD EPYC).", "a core hole of a slab in VASP, in PBEsol and then r²SCAN, 4 runs (128 atoms): 747 to 1,132 s each on 16 vCPUs (AMD EPYC).", "a core hole of a slab in VASP, in PBEsol and then r²SCAN and then HSE06, 4 runs (128 atoms): 2,017 to 2,671 s each on 16 vCPUs (AMD EPYC, Intel Xeon)."]}